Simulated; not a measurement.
{"formula": "C20H28Br2N8", "space_group": "P-1", "property": "effective masses", "method": {"name": "r²SCAN+rVV10 without spin–orbit coupling or phonons, as the bare bands' conductivity masses, averaged over each edge's carriers at 300 K", "program": "The DFT code and BoltzTraP2 26.3.1"}, "notes": ["A carrier's mass is the harmonic mean over directions.", "The distance to the next band is the least at one k-point, among the states within 0.1 eV of the edge.", "A density-of-states mass gives the effective density of states at 300 K, and can lie under the conductivity mass where a band isn't parabolic.", "Values are capped at 50 mₑ. A heavier mass is only rough, and the interpolation's noise can make it far too light.", "Coordinates of k are in the reciprocal axes of the conventional cell.", "The remaining notes are on the crystal's structure and ground state.", "In a crystal of molecules, the gap in r²SCAN+rVV10 was typically 35 to 45% narrower than by G₀W₀ in our tests."], "structure": {"cell": {"a": 4.476, "b": 5.608, "c": 21.523, "alpha": 86.76, "beta": 84.84, "gamma": 80}, "sites": [["C", "2i", 0.009, 0.2148, 0.4642], ["C", "2i", 0.0265, 0.3223, 0.1654], ["C", "2i", 0.0595, 0.7588, 0.2973], ["C", "2i", 0.0747, 0.3601, 0.7532], ["C", "2i", 0.119, 0.0022, 0.0867], ["C", "2i", 0.1643, 0.4575, 0.212], ["C", "2i", 0.2061, 0.792, 0.4857], ["C", "2i", 0.2182, 0.006, 0.4497], ["C", "2i", 0.2623, 0.1274, 0.1335], ["C", "2i", 0.4503, 0.0096, 0.398], ["H", "2i", 0.0135, 0.3807, 0.4361], ["H", "2i", 0.0483, 0.122, 0.0471], ["H", "2i", 0.0716, 0.0808, 0.8929], ["H", "2i", 0.0776, 0.5494, 0.8701], ["H", "2i", 0.157, 0.7612, 0.81], ["H", "2i", 0.1791, 0.6225, 0.3287], ["H", "2i", 0.2141, 0.8793, 0.2775], ["H", "2i", 0.1809, 0.2194, 0.7856], ["H", "2i", 0.253, 0.4539, 0.7307], ["H", "2i", 0.2762, 0.3276, 0.2461], ["H", "2i", 0.3417, 0.5483, 0.1875], ["H", "2i", 0.3599, -0.0052, 0.1687], ["H", "2i", 0.3677, 0.6311, 0.4735], ["H", "2i", 0.4486, 0.2096, 0.1099], ["N", "2i", 0.1808, 0.0928, 0.665], ["N", "2i", 0.2818, 0.8623, 0.6797], ["N", "2i", 0.3397, 0.1822, 0.6175], ["N", "2i", 0.4839, 0.2062, 0.3601], ["Br", "2i", 0.4073, 0.7303, 0.0497]], "relaxed_in": "r²SCAN+rVV10", "starting_structure": "a measured one from the Crystallography Open Database"}, "values": {"electron_mass_mₑ": 3.3, "electron_masses_by_direction_mₑ": {"at 22° from [110]": 1.7, "at 9° from [1−10]": 3.2, "normal to the ab plane": "over 50"}, "electron_density_of_states_mass_mₑ": 2.7, "effective_density_of_conduction_states_at_300_K_per_cm3": 1.1e+20, "conduction_bottom_at": "zone-boundary point k = (0.5, 0.5, 0.5)", "distance_to_the_next_conduction_band_eV": 0.75, "hole_mass_mₑ": 3.8, "hole_masses_by_direction_mₑ": {"along a": 1.3, "at 3° from the normal to the ac plane": "over 50", "normal to the ab plane": "over 50"}, "hole_density_of_states_mass_mₑ": 4.9, "effective_density_of_valence_states_at_300_K_per_cm3": 2.7e+20, "valence_top_at": "zone-boundary point k = (0.5, 0, 0)", "distance_to_the_next_valence_band_eV": 0.73}, "ground_state": {"method": "r²SCAN+rVV10", "program": "dft", "energy_above_hull_meV_per_atom": 238, "magnetic_order": "none"}, "notes_on_the_results": {"notes": ["Electrons, whose edge lies at the zone-boundary point k = (0.5, 0.5, 0.5): 1.69 mₑ at 22° from [110], 3.23 at 9° from [1−10] and 16000 normal to the ab plane, with a harmonic mean of 3.33. Their density-of-states mass, with all bands and valleys, is 2.69 mₑ. At the edge's own wavevector, the next band lies 0.88 eV higher. Among the states within 0.1 eV of the edge, that vertical distance falls to about 0.75 eV.", "Holes, whose edge lies at the zone-boundary point k = (0.5, 0, 0): 1.29 mₑ along a, 65 at 3° from the normal to the ac plane and 7300 normal to the ab plane, with a harmonic mean of 3.81. Their density-of-states mass, with all bands and valleys, is 4.88 mₑ. At the edge's own wavevector, the next band lies 1.03 eV lower. Among the states within 0.1 eV of the edge, that vertical distance falls to about 0.73 eV.", "The remaining notes are on the crystal's structure and ground state.", "Its volume ends 5% smaller than in the measured structure from which it began. The calculation leaves out thermal and zero-point expansion."], "on_the_method": {"known_error": "We have no test on crystals of molecules or on bands as narrow as its electrons' and holes', whose masses depend strongly on the functional, and whose real carriers often hop as small polarons."}}, "run_times": {"this_property": ["r²SCAN+rVV10 single point with band energies, 5 runs (58 atoms, 20 k-points): from 16 s (bands at 57 k-points) to 64 s (bands at 261 k-points) on 16 vCPUs (Intel Xeon), summing to 3.5 min.", "BoltzTraP2, band interpolation and Boltzmann transport (58 atoms, 2 bands, 493 irreducible k-points): 3 s on 4 vCPUs (AMD EPYC).", "Together these used 56 vCPU-minutes."]}}